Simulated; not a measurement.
{"formula": "Au7GaBi2", "space_group": "P-4m2", "property": "relaxed structure and formation energy", "method": {"name": "r²SCAN", "program": "our DFT code", "known_error": "On compounds other than oxides and halides in our tests, it missed measured formation enthalpies by 0.06 eV per atom and volumes by 1.6% on average. Its competing phases and elements may have used any of our builds. Put on one zero, their energies agreed within 0.13 meV per atom in nine of ten, but about one magnetic run in fifty ended in another state."}, "notes": ["A learned potential took the relaxation's first steps, and DFT finished it. No distortion of lower symmetry was looked for, except any that an order of spins or orbitals brings, so the crystal may be unstable against one.", "The values with spin–orbit coupling rest on a further run, with no atom moved. All the others leave it out. In our tests on six compounds, our DFT code and VASP differed by 0.01 eV per atom on average in the coupling's effect on the formation energy.", "The hull is built from a list of measured and predicted phases of these elements, in the same method. Most of those were relaxed by a learned potential and then loosely by DFT, which in a few left the potential's cell as it was.", "In our tests the cohesive energies of 22 transition metals missed by 0.4 eV per atom on average, and a compound carries its elements' errors in proportion.", "Without spin–orbit coupling, which lowers free atoms of Tl, Pb, Bi and Po, the cohesive energy is too high.", "The states at the Fermi level are averaged over about 0.1 eV.", "A label such as Au1 counts that element's sites, in the structure's order.", "The formation energy is relative to fcc Au, α-Ga and rhombohedral Bi.", "Our list of phases has no other structure of this formula, so none was compared."], "values": {"formation_energy_eV_per_atom": 0.029, "energy_above_hull_meV_per_atom": 80, "cohesive_energy_eV_per_atom": 3.11, "band_gap_eV": 0.0, "states_at_fermi_level_per_eV_per_atom": 0.35, "unenhanced_sommerfeld_coefficient_mJ_per_K2_per_mol_of_atoms": 0.83, "density_g_per_cm3": 14.88, "volume_Å3_per_atom": 20.82, "magnetic_order": "none", "formation_energy_with_spin_orbit_eV_per_atom": 0.042, "band_gap_with_spin_orbit_eV": 0.0, "states_at_fermi_level_with_spin_orbit_per_eV_per_atom": 0.33, "dimensions_of_bonding": 3, "is_polar": false, "nearest_neighbours_Å": {"Au–Au": 2.75, "Au–Ga": 2.75, "Au–Bi": 3.07}, "neighbours": {"Au1 and Au2": "8 Au at 2.75 to 2.85 Å", "Au3": "4 Ga at 2.75 Å and 4 Au at 2.79 Å", "Au4": "5 Au (1 at 2.78 and 4 at 2.85 Å) and 4 Bi at 3.07 Å", "Au5": "3 Au (1 at 2.78 and 2 at 2.79 Å), 2 Ga at 2.79 Å and 4 Bi at 3.10 Å", "Ga": "8 Au (4 at 2.75 and 4 at 2.79 Å)", "Bi": "8 Au (4 at 3.07 and 4 at 3.10 Å) [distorted cube]"}, "shortest_distances_of_other_pairs_Å": {"Ga–Ga": 3.89, "Bi–Bi": 3.89, "Ga–Bi": 3.94}, "lowest_mixture_of_other_formulas": [{"formula": "AuBi", "space_group": "P6_3/mmc", "share_of_atoms": 0.4, "formation_energy_eV_per_atom": -0.012, "structure_is_from": "Alexandria"}, {"formula": "Au", "share_of_atoms": 0.35}, {"formula": "Au3Ga2", "space_group": "Pnma", "share_of_atoms": 0.25, "formation_energy_eV_per_atom": -0.187, "structure_is_from": "Alexandria"}], "energy_above_that_mixture_meV_per_atom": 80}, "structure": {"cell": {"a": 3.892, "c": 13.744}, "sites": [["Au", "1a", 0, 0, 0], ["Au", "1b", 0.5, 0.5, 0], ["Au", "1c", 0.5, 0.5, 0.5], ["Au", "2g", 0, 0.5, 0.1519], ["Au", "2g", 0, 0.5, 0.3542], ["Ga", "1d", 0, 0, 0.5], ["Bi", "2g", 0, 0.5, 0.7489]], "relaxed_in": "r²SCAN", "before_relaxation": {"source": "a calculated one from the Alexandria database", "space_group": "P-4m2", "cell": {"a": 3.902, "c": 14.118}, "sites": [["Au", "1a", 0, 0, 0], ["Au", "1b", 0.5, 0.5, 0], ["Au", "1c", 0.5, 0.5, 0.5], ["Au", "2g", 0, 0.5, 0.1513], ["Au", "2g", 0, 0.5, 0.3538], ["Ga", "1d", 0, 0, 0.5], ["Bi", "2g", 0, 0.5, 0.7497]]}}, "notes_on_the_results": {"notes": ["No lower state came from starting with parallel or opposed spins."]}, "run_times": {"relaxation_and_ground_state": ["The learned potential PET-MAD, first guess at the structure, which DFT may not use (10 atoms): 10 s on 4 vCPUs (Intel Xeon).", "Our DFT code, r²SCAN single point, 10 runs (10 atoms): from 26 s (196 k-points, light settings) to 79 s (486 k-points) on 4 vCPUs (Intel Xeon), summing to 8.1 min.", "Our DFT code, r²SCAN single point, 4 runs (20 atoms, spin-polarised, light settings): from 27 s (98 k-points) to 94 s (128 k-points) on 16 vCPUs, summing to 3.5 min.", "Our DFT code, r²SCAN relaxation, 2 runs (10 atoms): 9 s (486 k-points, 4 steps) and 24 s (196 k-points, 5 steps) on 16 vCPUs.", "Our DFT code, r²SCAN single point with band energies (10 atoms, 196 k-points, bands at 123 k-points): 23 s on 16 vCPUs (Intel Xeon).", "Our DFT code, r²SCAN single point with density of states (10 atoms, 128 k-points, 1,024-point k-mesh for the density of states): 66 s on 4 vCPUs (Intel Xeon).", "Our DFT code, r²SCAN+SOC single point with density of states (10 atoms, 128 k-points, 1,024-point k-mesh for the density of states): 68 s on 16 vCPUs (Intel Xeon).", "Together these used 2.1 vCPU-hours."]}}